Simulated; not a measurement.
{"formula": "Na2NiGaF7", "space_group": "Imma", "property": "band gap and magnetic moments under pressure", "method": {"name": "r²SCAN+U (U = 2.4 eV on Ni), from cells of slightly less and more volume with the shape and atoms relaxed, at 0 K", "program": "dft", "known_error": "In our tests of r²SCAN on nine mostly stiff crystals without moments, the gap's dE/d ln V was on average 1.0 eV from the measured one and its dE/dP 7 meV per GPa, though a soft crystal's error per GPa can be many times that, and those tests say nothing of a magnet's slopes."}, "notes": ["The remaining notes are on the crystal's structure and ground state.", "In our tests on five chlorides and bromides, the gap in r²SCAN with a U was up to 1.5 eV too narrow. We have tested no fluoride, whose gap may be several eV too narrow.", "r²SCAN+U can choose the wrong magnetic order, or give one to a crystal that really has none."], "structure": {"cell": {"a": 7.131, "b": 10.194, "c": 7.409}, "sites": [["Na", "4a", 0, 0, 0], ["Na", "4c", 0.25, 0.25, 0.25], ["Ni", "4d", 0.25, 0.25, 0.75], ["Ga", "4b", 0, 0, 0.5], ["F", "4e", 0, 0.25, 0.8609], ["F", "8h", 0, 0.0881, 0.2721], ["F", "16j", 0.196, 0.115, 0.563]], "relaxed_in": "r²SCAN+U (U = 2.4 eV on Ni)", "starting_structure": "a calculated one from the Materials Project"}, "values": {"gap_slope_with_pressure_meV_per_GPa": 17.9, "gap_slope_with_log_volume_eV": -1.24, "least_direct_gap_slope_with_log_volume_eV": -1.24, "log_moment_slope_with_log_volume": -0.02, "hydrostatic_bulk_modulus_GPa": 69.2}, "ground_state": {"method": "r²SCAN+U", "program": "dft", "energy_above_hull_meV_per_atom": 3, "band_gap_eV": 4.9, "magnetic_order": "antiferromagnetic"}, "notes_on_the_results": {"notes": ["With 2% less and more volume (steps of 0.02 in ln V), and the shape and atoms relaxed, in the same magnetic order, the pressure changes by +1.44 and −1.33 GPa, which is a bulk modulus of 69.2 GPa. Each 1% of volume changes a by 0.32%, b by 0.28% and c by 0.39%.", "The r²SCAN+U gap changes by +24 meV when squeezed and by −25 meV when stretched, so dE/d ln V is −1.24 eV and dE/dP is 17.9 meV per GPa.", "The gap stays direct, so the least direct gap has nearly the same slope.", "The integral of the spin density's size, which is 0.18 μB per atom, changes by +0.04% when squeezed and by −0.04% when stretched, so d ln m/d ln V is −0.02."]}, "run_times": {"this_property": ["r²SCAN+U relaxation in a fixed cell, 6 runs (22 atoms, 144 k-points, spin-polarised): from 26 s (1 step) to 75 s (4 steps) on 16 vCPUs (AMD EPYC), summing to 4.4 min.", "r²SCAN+U single point with band energies, 3 runs (22 atoms, 144 k-points, bands at 24 k-points, spin-polarised): 16 to 20 s each on 16 vCPUs (AMD EPYC), summing to 53 s.", "Together these used 84 vCPU-minutes."]}}